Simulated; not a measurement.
{"formula": "MnAlIrO6", "space_group": "P-31c", "property": "plasma frequency and Fermi velocity", "method": {"name": "r²SCAN+U (U = 1.7 eV on Mn)", "program": "The DFT code and BoltzTraP2 26.3.1", "known_error": "In our tests on 28 metals, its plasma frequencies missed the measured ones by 13% in the median and were mostly too high, most of all in the magnets Fe and FeSn, at 1.7 and 2.6 times the measured."}, "notes": ["BoltzTraP2 interpolated the bands from 168 irreducible k-points. The sums over the Fermi surface are at 300 K, without spin–orbit coupling. The plasma frequency is Drude's, unscreened. All electrons are taken to have one mean free path λ, which isn't calculated. Correlations that make electrons heavier are left out.", "These figures depend on the U, and this method can leave a real Mott insulator metallic.", "These are the figures of the magnetic order that is given, and can change much with that order.", "The remaining notes are on the crystal's structure and ground state.", "The magnetic orders were compared without spin–orbit coupling, which is strong on Ir, and can change which is lowest.", "r²SCAN+U can choose the wrong magnetic order, or give one to a crystal that really has none."], "caution": "The crystal's structure or ground state is in some doubt; see the notes after the results.", "values": {"plasma_frequency_eV": 1.62, "rms_fermi_velocity_1e5_m_per_s": 1.94, "resistivity_times_mean_free_path_1e-16_ohm_m2": 43.3, "lowest_plasma_frequency_eV": 1.42, "highest_plasma_frequency_eV": 1.96, "resistivity_times_mean_free_path_along_best_axis_1e-16_ohm_m2": 32.0, "resistivity_times_mean_free_path_along_worst_axis_1e-16_ohm_m2": 52.6, "spin_polarisation_of_current_percent": 100}, "structure": {"cell": {"a": 4.855, "c": 8.414}, "sites": [["Mn", "2b", 0, 0, 0], ["Al", "2c", "1/3", "2/3", 0.25], ["Ir", "2d", "2/3", "1/3", 0.25], ["O", "12i", 0.0103, 0.3425, 0.1271]], "relaxed_in": "r²SCAN+U (U = 1.7 eV on Mn)", "starting_structure": "a calculated one from the Alexandria database"}, "ground_state": {"method": "r²SCAN+U", "program": "dft", "energy_above_hull_meV_per_atom": 121, "magnetic_order": "ferrimagnetic"}, "notes_on_the_results": {"notes": ["The plasma frequency is 1.42 eV in the ab plane and 1.96 along c, with a root mean square of 1.62.", "The resistivity times λ is 52.6 × 10⁻¹⁶ Ω m² in the ab plane and 32.0 along c, with a harmonic mean of 43.3.", "The mean plasma frequency is 1.62 eV for the majority spin and 0.03 eV for the minority spin, which add in squares. In these sums the two spins have 0.25 and 0.00 states per eV and atom. With one relaxation time, the current's spin polarisation is 100%, in favour of the majority spin.", "The remaining notes are on the crystal's structure and ground state.", "The crystal comes out as a metal with its U, which suits insulators: a U favours moments, and an order of charges or orbitals that would open a gap can be missed."]}, "run_times": {"this_property": ["r²SCAN+U single point with band energies, 3 runs (18 atoms, 600 k-points, spin-polarised): from 19 s (bands at 72 k-points) to 33 s (bands at 320 k-points) on 16 vCPUs (AMD EPYC), summing to 73 s.", "BoltzTraP2, band interpolation and Boltzmann transport, 2 runs (18 atoms, 9 bands): 5 s (72 irreducible k-points) and 6 s (168 irreducible k-points) on 4 vCPUs (AMD EPYC).", "Together these used 20 vCPU-minutes."]}}